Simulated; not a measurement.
{"formula": "CdGaSbS", "space_group": "R3m", "property": "point defect", "of": {"defect": "N on S's site"}, "method": {"name": "DD-RSH-CAM supercell at one k-point, with the atoms held where r²SCAN+rVV10 left them after a search in PBEsol, and corrected for its size", "program": "VASP 6.6.1, with our DFT code for the band gap and the permittivities, and pydefect 0.10.1 for the correction", "known_error": "Four deep acceptors' levels were 0.4 to 1.2 eV deeper than measured."}, "notes": ["Charges from +1 to −1 were calculated, in a supercell of 48 atoms whose images lie 11.2 Å apart. There, at one mean-value k-point, away from Γ, VASP relaxed ten defect structures with PBEsol, and then, with r²SCAN+rVV10, the best at each charge that the defect held. A relaxation stops, often at its first step in the second functional, once it is predicted to gain under 4 meV more in the first or 8 meV in the second, and that gain is counted. One that runs out of steps may have up to 50 meV left. The size correction (after Kumagai and Oba) uses a static permittivity of 11.7 to 12.4 by axis.", "Only the nearest neighbours are listed, so longer bonds may be left out.", "A shallow level's depth isn't the hybrid's own, since the model takes its mass and permittivity from the study in r²SCAN.", "The remaining notes are on the crystal's structure and ground state.", "Without spin–orbit coupling, a narrow gap in r²SCAN+rVV10 of a compound of Sb, Te, Hg or Tl can be too wide as well as too narrow.", "With spin–orbit coupling a gap in r²SCAN+rVV10 is usually too narrow, so it needn't be nearer the real one than the gap without."], "caution": "Some of these results are doubtful; see the notes after them.", "values": {"host_band_gap_eV": 1.01, "stable_charges": [0, -1], "transition_levels": [{"charges": "0/-1", "above_valence_band_eV": 0.03, "below_conduction_band_eV": 0.99, "kind": "shallow acceptor"}]}, "structure": {"cell": {"a": 4.239, "c": 20.65}, "sites": [["Cd", "3a", 0, 0, 0], ["Ga", "3a", 0, 0, 0.489], ["Sb", "3a", 0, 0, 0.8655], ["S", "3a", 0, 0, 0.3762]], "relaxed_in": "r²SCAN+rVV10", "starting_structure": "a calculated one, made by putting other elements into a structure from the Materials Project or the Crystallography Open Database and relaxing it with the learned potential PET-OMat"}, "ground_state": {"method": "r²SCAN+rVV10", "program": "our DFT code", "energy_above_hull_meV_per_atom": 14, "magnetic_order": "none"}, "repeats": [{"of": "the study of a defect in DD-RSH-CAM", "report": ["Our DFT code repeated one DD-RSH-CAM run for each charge that counts, on the structure that was picked from VASP's runs, with its own PAW files. Counting from the valence-band top, it has (0/−1) shallow, about 0.029 eV from the valence-band top by a hydrogen-like model (shallow, about 0.029 eV from the valence-band top by a hydrogen-like model). VASP's values are in brackets. Any hydrogen-like estimate comes from our DFT code's own mass. The gap, the step from the supercell's k-point to the true valence-band top and the permittivity weren't repeated. Our DFT code's orbitals weren't examined, so VASP's runs decide which states count. A shallow level is a hydrogen-like estimate, and the search for a deeper state wasn't repeated.", "VASP finds no donor level, and the states that our DFT code repeated give none.", "The repeat doesn't remove any doubt that the notes give."], "run_times": {"this_calculation": ["Our DFT code, DD-RSH-CAM single point, 2 runs (48 atoms, 1 k-point): 6.7 min (charged cell) and 7.2 min on 16 vCPUs (Intel Xeon).", "pydefect, finite-size charge corrections: 2 s on 4 vCPUs (AMD EPYC).", "Our DFT code, r²SCAN+rVV10 single point with band energies (4 atoms, 196 k-points, bands at 26 k-points): 11 s on 4 vCPUs (Intel Xeon).", "Together these used 3.7 vCPU-hours."]}}], "notes_on_the_results": {"notes": ["VASP then ran DD-RSH-CAM on two of the defect's structures and on the perfect cell, with the atoms held. Those are the states that were stable in r²SCAN or might become so, and the hybrid hasn't tested any other charge. The valence-band top is the perfect cell's highest level, moved by r²SCAN's step from its k-point to the true top, and the gap of 1.0 eV is DD-RSH-CAM's by our DFT code. These values leave out spin–orbit coupling, which narrows the ground state's gap by 0.20 eV. DD-RSH-CAM's share of exact exchange falls from 100% at short range to 11% at long range, which is the inverse of the crystal's electronic permittivity, and is half way between at 0.4 Å.", "As the Fermi level rises through the gap, the defect's charge goes from 0 to −1. (0/−1) is shallow: no deeper state of its hole was found, and a hydrogen-like model with a calculated band mass of 0.32 free-electron masses binds it by roughly 0.029 eV. No positive state was found to be stable in the gap.", "Counting from the valence-band top, the study from r²SCAN+rVV10's energies, in HSE06's gap of 0.9 eV, has (0/−1) shallow, about 0.029 eV from the valence-band top by a hydrogen-like model.", "At a charge of −1, it has 1 Ga at 1.91 Å and 3 Cd at 2.23 Å, where S had 1 Ga at 2.33 Å and 3 Cd at 2.60 Å.", "In DD-RSH-CAM some of the charge is in a band at a charge of 0, so that state is left out.", "These further numbers aren't settled. A state at a charge of 0 isn't counted, since some of the charge is in a band. If it is counted, then by DD-RSH-CAM's own states, at 0 and −1, (0/−1) lies 0.01 eV above the valence-band top. The energy of so spread a hole depends on the cell. At its one k-point, the perfect crystal's highest filled level lies 0.41 eV below the valence-band top, and the hole gains up to 0.19 eV by exchange with itself."]}, "run_times": {"this_property": ["Our DFT code, r²SCAN DFPT permittivity and Born charges with their ground state (4 atoms, 392 k-points, further k-points of its own for the field's response): 37 s on 16 vCPUs (AMD EPYC).", "Our DFT code, RPA@r²SCAN dielectric matrix at one q-point with its ground state (4 atoms, 4 k-points, 961 empty bands, 150 eV screening cutoff): 4 s on 16 vCPUs (AMD EPYC).", "Our DFT code, DD-RSH-CAM single point (4 atoms, 196 k-points): 41 s on 16 vCPUs (AMD EPYC).", "Our DFT code, DD-RSH-CAM's screened stand-in single point with band energies (4 atoms, 196 k-points, bands at 1 k-point): 23 s on 16 vCPUs (AMD EPYC).", "Our DFT code, r²SCAN single point, 2 runs (4 atoms): 6 s (108 k-points) and 8 s (392 k-points) on 4 vCPUs (AMD EPYC).", "Our DFT code, r²SCAN single point with band energies, 4 runs (4 atoms): from 5 s (196 k-points, bands at 4 k-points) to 13 s (242 k-points, bands at 150 k-points) on 4 vCPUs (AMD EPYC), summing to 32 s.", "Our DFT code, HSE06 single point with band energies (4 atoms, 196 k-points, bands at 1 k-point): 36 s on 16 vCPUs (AMD EPYC).", "Our DFT code, r²SCAN DFPT Γ-point phonons, permittivity and Born charges with their ground state (4 atoms, 392 k-points, further k-points of its own for the field's response): 1.7 min on 4 vCPUs (AMD EPYC).", "pydefect, finite-size charge corrections, 10 runs: 2 to 3 s each on 4 vCPUs (AMD EPYC), summing to 22 s.", "Its runs, timed or not, include those on the perfect crystal, and the semilocal search for the defect's structures."]}}